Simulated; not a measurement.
{"formula": "NiIr2Cu", "space_group": "C2/m", "property": "relaxed structure and formation energy", "method": {"name": "r²SCAN", "program": "our DFT code", "known_error": "On magnetic metals in our tests, it missed measured formation enthalpies by 0.08 eV per atom and volumes by 2% on average. Its competing phases and elements may have used any of our builds. Put on one zero, their energies agreed within 0.13 meV per atom in nine of ten, but about one magnetic run in fifty ended in another state."}, "notes": ["A learned potential took the relaxation's first steps, and DFT finished it. No distortion of lower symmetry was looked for, except any that an order of spins or orbitals brings, so the crystal may be unstable against one.", "The values with spin–orbit coupling rest on a further run, with no atom moved and the spins started along c. All the others leave it out. In our tests on six compounds, our DFT code and VASP differed by 0.01 eV per atom on average in the coupling's effect on the formation energy.", "The hull is built from a list of measured and predicted phases of these elements, in the same method. Most of those were relaxed by a learned potential and then loosely by DFT, which in a few left the potential's cell as it was.", "In our tests the cohesive energies of 22 transition metals missed by 0.4 eV per atom on average, and a compound carries its elements' errors in proportion.", "The states at the Fermi level are averaged over about 0.1 eV.", "The formation energy is relative to ferromagnetic fcc Ni, fcc Ir and fcc Cu.", "Our list of phases has no other structure of this formula, so none was compared.", "r²SCAN can give a metal moments that are too large, or that the real one lacks, and can choose the wrong order."], "structure": {"cell": {"a": 8.543, "b": 2.663, "c": 4.616, "beta": 100.39}, "sites": [["Ni", "2a", 0, 0, 0], ["Ir", "4i", 0.2538, 0, 0.7526], ["Cu", "2d", 0, 0.5, 0.5]], "relaxed_in": "r²SCAN", "before_relaxation": {"source": "a calculated one from the Alexandria database", "space_group": "C2/m", "cell": {"a": 8.589, "b": 2.689, "c": 4.65, "beta": 100.57}, "sites": [["Ni", "2a", 0, 0, 0], ["Ir", "4i", 0.2546, 0, 0.7541], ["Cu", "2d", 0, 0.5, 0.5]]}}, "values": {"formation_energy_eV_per_atom": 0.053, "energy_above_hull_meV_per_atom": 63, "cohesive_energy_eV_per_atom": 5.65, "band_gap_eV": 0.0, "states_at_fermi_level_per_eV_per_atom": 1.03, "unenhanced_sommerfeld_coefficient_mJ_per_K2_per_mol_of_atoms": 2.43, "density_g_per_cm3": 16.29, "volume_Å3_per_atom": 12.91, "magnetic_order": "ferromagnetic", "kind_of_order_is_decided_in_this_method": true, "net_moment_μB_per_formula_unit": 1.49, "formation_energy_with_spin_orbit_eV_per_atom": 0.037, "band_gap_with_spin_orbit_eV": 0.0, "states_at_fermi_level_with_spin_orbit_per_eV_per_atom": 1.03, "dimensions_of_bonding": 3, "is_polar": false, "nearest_neighbours_Å": {"Ir–Cu": 2.58, "Ni–Ir": 2.58}, "neighbours": {"Ni": "6 Ir (4 at 2.58 and 2 at 2.63 Å), 2 Ni at 2.66 Å and 4 Cu at 2.66 Å [cuboctahedron]", "Ir": "3 Ni (2 at 2.58 and 1 at 2.63 Å), 3 Cu (1 at 2.58 and 2 at 2.63 Å) and 6 Ir (2 at 2.65, 2 at 2.66 and 2 at 2.68 Å) [cuboctahedron]", "Cu": "6 Ir (2 at 2.58 and 4 at 2.63 Å), 2 Cu at 2.66 Å and 4 Ni at 2.66 Å [cuboctahedron]"}, "lowest_mixture_of_other_formulas": [{"formula": "NiIr", "space_group": "I4_1/amd", "share_of_atoms": 0.5, "formation_energy_eV_per_atom": -0.021, "structure_is_from": "Alexandria"}, {"formula": "Cu", "share_of_atoms": 0.25}, {"formula": "Ir", "share_of_atoms": 0.25}], "energy_above_that_mixture_meV_per_atom": 63}, "run_times": {"relaxation_and_ground_state": ["The learned potential PET-OMat, first guess at the structure, which DFT may not use (4 atoms): 8 s on 4 vCPUs (Intel Xeon).", "Our DFT code, r²SCAN single point, 8 runs (4 atoms): from 10 s (192 k-points, spin-polarised) to 26 s (1,152 k-points, spin-polarised, light settings) on 4 vCPUs (Intel Xeon), summing to 2.7 min.", "Our DFT code, r²SCAN single point, 11 runs (spin-polarised): from 13 s (8 atoms, 486 k-points, light settings) to 2.5 min (16 atoms, 1,080 k-points) on 16 vCPUs, summing to 8.0 min.", "Our DFT code, r²SCAN relaxation, 6 runs (spin-polarised): from 7 s (4 atoms, 784 k-points, 5 steps) to 72 s (16 atoms, 225 k-points, 5 steps) on 16 vCPUs, summing to 4.3 min.", "Our DFT code, r²SCAN single point with band energies, 2 runs (4 atoms, 4,320 k-points, spin-polarised): 44 s (bands at 529 k-points) and 49 s (bands at 530 k-points) on 16 vCPUs (Intel Xeon).", "Our DFT code, r²SCAN single point with density of states (4 atoms, 3,430 k-points, spin-polarised): 49 s on 16 vCPUs (Intel Xeon).", "Our DFT code, r²SCAN+SOC single point with density of states (4 atoms, 3,430 k-points): 3.0 min on 16 vCPUs (Intel Xeon).", "Together these used 4.9 vCPU-hours."]}}